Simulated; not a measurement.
{"formula": "Tl2MoI4Cl2", "space_group": "P-1", "property": "band gap", "method": {"name": "HSE06, without phonons or spin–orbit coupling", "program": "dft", "known_error": "In our one test on a magnet of a 4d or 5d metal HSE06's gap was about 2 eV wider than the measured one, and in 44 magnetic insulators of 3d metals it missed by 0.7 eV on average."}, "notes": ["Whether the gap is direct is judged in the zone of the magnetic cell, which is twice as large as the crystal's primitive cell and folds its bands.", "Spin–orbit coupling, which is left out, may narrow or close this gap.", "In our tests on 202 insulators with thallium, it took 0.15 eV off the gap in the median, and up to 1.0.", "An atomic sphere holds only a third to three quarters of a 4d or 5d ion's spin.", "The remaining notes are on the crystal's structure and ground state.", "r²SCAN+U+rVV10 can choose the wrong magnetic order, or give one to a crystal that really has none."], "caution": "The crystal's structure or ground state is in some doubt; see the notes after the results.", "values": {"band_gap_eV": 0.61, "gap_type": "indirect", "least_direct_gap_eV": 0.64, "band_gap_with_spin_orbit_eV": null, "sizes_of_the_largest_moments_within_atomic_spheres_μB": {"Mo": 1.97, "I": 0.25}}, "structure": {"cell": {"a": 6.224, "b": 6.914, "c": 7.438, "alpha": 105.81, "beta": 93.45, "gamma": 98.63}, "sites": [["Tl", "2i", 0.1663, 0.7501, 0.4338], ["Mo", "1a", 0, 0, 0], ["I", "2i", 0.2057, 0.6554, 0.9436], ["I", "2i", 0.3057, 0.2229, 0.3141], ["Cl", "2i", 0.229, 0.1237, 0.7843]], "relaxed_in": "r²SCAN+U+rVV10 (U = 2.7 eV on Mo)", "starting_structure": "a calculated one from the Alexandria database"}, "ground_state": {"method": "r²SCAN+U+rVV10", "program": "dft", "energy_above_hull_meV_per_atom": 67, "band_gap_eV": 0.55, "band_gap_with_spin_orbit_eV": 0.53, "magnetic_order": "antiferromagnetic", "kind_of_order_is_decided_in_this_method": false}, "notes_on_the_results": {"notes": ["HSE06 with spin–orbit coupling isn't set up here for magnets. The change that the coupling makes in r²SCAN+U+rVV10 would leave a gap of 0.59 eV, but what it does to this partly filled shell there needn't hold in HSE06.", "The remaining notes are on the crystal's structure and ground state.", "The crystal's relaxation began in space group C2/m with 9 atoms in the primitive cell, and didn't keep that symmetry.", "The magnetic order is undecided, since the lowest states are too close to rank with confidence.", "The gap depends on the order: in r²SCAN+U+rVV10 and on the same k-points, another state, with a net moment of 2.0 μB per formula unit, has a gap that is 0.07 eV narrower.", "Against the structure on which the magnetic orders were first compared, the lowest one's relaxation strains the crystal by up to 10.6% and shifts atoms by up to 0.80 Å.", "The gap in r²SCAN+U+rVV10 may be too narrow, but a U on Mo or W can also open a gap in a crystal that is really a metal."]}, "run_times": {"this_property": ["HSE06 single point with band energies, 2 runs (18 atoms, 18 k-points, bands at 9 k-points, spin-polarised): 63 to 89 s each on 32 vCPUs (Intel Xeon).", "PBEsol+U single point, 6 runs (18 atoms, 9 k-points, spin-polarised): 15 to 23 s each on 4 vCPUs (Intel Xeon), summing to 1.9 min.", "PBEsol+U search for the lowest filling of the orbitals (18 atoms, 9 k-points, spin-polarised, light settings): 21 s on 4 vCPUs (Intel Xeon).", "Together these used 90 vCPU-minutes."]}}